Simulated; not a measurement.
{"formula": "Ba2Ag2TeSF2", "space_group": "P4mm", "property": "electronic permittivity and Born charges", "method": {"name": "HSE06 perturbation theory, with the ions held, on the structure from r²SCAN", "program": "dft", "known_error": "In our tests of HSE06 on 19 crystals without moments, the electronic permittivity was typically 2% from the measured one, and at worst 35% too low."}, "notes": ["The indices and the reflectance, at normal incidence, hold well below the gap and above the vibrations, and the polarisability is by Clausius and Mossotti's relation. A single permittivity is a mean over directions, and the single index and the reflectance follow from the mean electronic permittivity. The principal indices are listed lowest first, and the birefringence is their spread.", "Tensors have x along a and y in the plane of a and b, and a Born tensor is that of the atom at its site's listed position, with a row for each direction of the field. An element's sites are numbered in the structure's order.", "The structure's stability wasn't tested in HSE06.", "The values leave out spin–orbit coupling.", "The remaining notes are on the crystal's structure and ground state.", "r²SCAN puts Cu's and Ag's filled d levels too high, so such a compound's gap is typically 0.6 to 1.1 eV too narrow, and can close.", "With spin–orbit coupling a gap in r²SCAN is usually too narrow, so it needn't be nearer the real one than the gap without."], "caution": "Some of these results are doubtful; see the notes after them.", "structure": {"cell": {"a": 4.389, "c": 9.609}, "sites": [["Ag", "2c", 0.5, 0, 0], ["Ba", "1a", 0, 0, 0.3124], ["Ba", "1b", 0.5, 0.5, 0.6223], ["Te", "1a", 0, 0, 0.8064], ["S", "1b", 0.5, 0.5, 0.1673], ["F", "2c", 0.5, 0, 0.4706]], "relaxed_in": "r²SCAN", "starting_structure": "a calculated one from the Open Quantum Materials Database"}, "values": {"electronic_permittivity": 4.98, "refractive_index": 2.23, "principal_refractive_indices": [2.051, 2.316, 2.316], "birefringence": 0.265, "reflectance_below_the_gap": 0.145, "electronic_polarisability_Å3_per_formula_unit": 25.2, "electronic_permittivity_tensor": [[5.36, 0, 0], [0, 5.36, 0], [0, 0, 4.2]], "born_charges_e": [{"site": "Ag", "mean": 0.98, "tensor": [[1.06, 0, 0], [0, 1.34, 0], [0, 0, 0.56]]}, {"site": "Ba1", "mean": 3.04, "tensor": [[2.82, 0, 0], [0, 2.82, 0], [0, 0, 3.48]]}, {"site": "Ba2", "mean": 2.93, "tensor": [[2.75, 0, 0], [0, 2.75, 0], [0, 0, 3.31]]}, {"site": "Te", "mean": -1.99, "tensor": [[-2.25, 0, 0], [0, -2.25, 0], [0, 0, -1.45]]}, {"site": "S", "mean": -2.45, "tensor": [[-2.79, 0, 0], [0, -2.79, 0], [0, 0, -1.76]]}, {"site": "F", "mean": -1.75, "tensor": [[-1.41, 0, 0], [0, -1.5, 0], [0, 0, -2.35]]}]}, "ground_state": {"method": "r²SCAN", "program": "dft", "energy_above_hull_meV_per_atom": 12, "magnetic_order": "none"}, "notes_on_the_results": {"notes": ["Those differ slightly, which adds to the error of any difference between the runs, and can by itself fail a check.", "The field's k-mesh was a little too coarse. So HSE06's response is corrected by two thirds of the change that r²SCAN shows from that mesh to a converged one, since HSE06's electronic permittivity changed by about that share in our tests. Uncorrected, the mean electronic permittivity is 4.89."]}, "run_times": {"this_property": ["HSE06 single point (8 atoms, 32 k-points): 22 s on 16 vCPUs (Intel Xeon).", "HSE06 DFPT permittivity and Born charges with their ground state (8 atoms, 32 k-points): 3.4 min on 16 vCPUs (Intel Xeon).", "r²SCAN DFPT permittivity and Born charges with their ground state (8 atoms, 32 k-points): 83 s on 4 vCPUs (Intel Xeon).", "r²SCAN DFPT permittivity and Born charges with their ground state (8 atoms, 72 k-points, 200-point k-mesh for the density and further k-points of its own for the field's response): 81 s on 4 vCPUs (Intel Xeon).", "Together these used 72 vCPU-minutes."]}}